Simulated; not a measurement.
{"formula": "C9H6N3O7Tb", "space_group": "P-1", "property": "effective masses", "method": {"name": "r²SCAN+rVV10 without spin–orbit coupling or phonons, as the bare bands' conductivity masses, averaged over each edge's carriers at 300 K", "program": "Our DFT code and BoltzTraP2 26.3.1"}, "notes": ["A carrier's mass is the harmonic mean over directions.", "The distance to the next band is the least at one k-point, among the states within 0.1 eV of the edge.", "A density-of-states mass gives the effective density of states at 300 K, and can lie under the conductivity mass where a band isn't parabolic.", "Real 4f levels, which are left out, can lie within the gap, and then take the place of a band edge.", "Coordinates of k are in the reciprocal axes of the conventional cell.", "The remaining notes are on the crystal's structure and ground state.", "Tb is calculated as trivalent, with its 4f electrons held in the core, so their moment and levels are left out. Its PAW file is pslibrary's, regenerated with an added f projector that was set by agreement with VASP.", "Tb's filled 4f level can really lie above the anions' bands, and narrow the gap greatly.", "The gap in r²SCAN+rVV10 is usually too narrow, unless a real 4f level lies inside it."], "caution": "Some of these results are doubtful; see the notes after them.", "structure": {"cell": {"a": 7.009, "b": 7.76, "c": 10.14, "alpha": 92.12, "beta": 101.21, "gamma": 102.65}, "sites": [["Tb", "2i", 0.2145, 0.2069, 0.0776], ["C", "2i", 0.0549, 0.88, 0.2362], ["C", "2i", 0.0913, 0.5503, 0.9733], ["C", "2i", 0.1511, 0.752, 0.4905], ["C", "2i", 0.167, 0.0034, 0.35], ["C", "2i", 0.2112, 0.9411, 0.4773], ["C", "2i", 0.3051, 0.063, 0.588], ["C", "2i", 0.3125, 0.2901, 0.4347], ["C", "2i", 0.353, 0.2406, 0.5667], ["C", "2i", 0.4985, 0.0482, 0.9347], ["O", "2i", 0.008, 0.9407, 0.1193], ["O", "2i", 0.0716, 0.6833, 0.9107], ["O", "2i", 0.1841, 0.6807, 0.5989], ["O", "2i", 0.2459, 0.4896, 0.9978], ["O", "2i", 0.4058, 0.1694, 0.9209], ["O", "2i", 0.4119, 0.0043, 0.1488], ["O", "2i", 0.4719, 0.6094, 0.8071], ["N", "2i", -0.0003, 0.7109, 0.2504], ["N", "2i", 0.052, 0.6542, 0.3745], ["N", "2i", 0.2225, 0.1758, 0.3282], ["H", "2i", -0.0139, 0.523, 0.3805], ["H", "2i", 0.339, 0.0183, 0.6877], ["H", "2i", 0.3536, 0.4279, 0.4136], ["H", "2i", 0.3783, 0.6591, 0.7439], ["H", "2i", 0.3953, 0.5547, 0.8726], ["H", "2i", 0.4194, 0.3396, 0.651]], "relaxed_in": "r²SCAN+rVV10", "starting_structure": "a measured one from the Crystallography Open Database"}, "values": {"electron_mass_mₑ": 6.3, "electron_masses_by_direction_mₑ": {"at 5° from the normal to the ac plane": 2.6, "at 4° from a": 14, "at 4° from the normal to the ab plane": 36}, "electron_mass_within_layers_mₑ": 4.5, "electron_density_of_states_mass_mₑ": 5.6, "effective_density_of_conduction_states_at_300_K_per_cm3": 3.3e+20, "conduction_bottom_at": "Γ", "distance_to_the_next_conduction_band_eV": 0.17, "hole_mass_mₑ": 9.7, "hole_masses_by_direction_mₑ": {"at 20° from [01−1]": 4.5, "at 13° from [110]": 16, "at 14° from [1−1−1]": 46}, "hole_mass_within_layers_mₑ": 16, "hole_density_of_states_mass_mₑ": 11, "effective_density_of_valence_states_at_300_K_per_cm3": 9e+20, "valence_top_at": "zone-boundary point k = (0, 0.5, 0)", "distance_to_the_next_valence_band_eV": 0.01}, "ground_state": {"method": "r²SCAN+rVV10", "program": "our DFT code", "energy_above_hull_meV_per_atom": 175, "magnetic_order_without_4f_moments": "none"}, "notes_on_the_results": {"on_the_method": {"known_error": "We have no test on bands as narrow as its electrons' and holes', whose masses depend strongly on the functional, and whose real carriers often hop as small polarons."}}, "run_times": {"this_property": ["Our DFT code, r²SCAN+rVV10 single point with band energies, 6 runs (52 atoms, 24 k-points): from 11 s (bands at 1 k-point) to 53 s (bands at 320 k-points) on 16 vCPUs (AMD EPYC), summing to 3.4 min.", "BoltzTraP2, band interpolation and Boltzmann transport (52 atoms, 5 bands, 393 irreducible k-points): 6 s on 4 vCPUs (AMD EPYC).", "Together these used 55 vCPU-minutes."]}}